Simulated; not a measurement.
{"formula": "KCuMoCl6", "space_group": "C2/c", "property": "Bader charges", "method": {"name": "r²SCAN+U+rVV10 (U = 2.7 eV on Mo), with Bader's analysis of the density", "program": "our DFT code", "known_error": "In our tests on over 100 crystals, our DFT code's and VASP's mean charges of an element differed by 0.01 e in the median, and by about 0.3 e at most, in perchlorates, where our DFT code's match a calculation with all the electrons."}, "notes": ["Sites are numbered by element in the order of the structure's list, and are given only where an element's atoms differ by 0.05 e or more.", "A Bader charge is not an oxidation state: in a salt it's usually smaller, and in an alloy it also counts how the atoms share the space.", "Our own script averages the atoms' charges, and gives any maximum of the density on a bond between two like atoms of a non-metal or metalloid to those atoms.", "The remaining notes are on the crystal's structure and ground state.", "r²SCAN binds monovalent Cu in halides too weakly against divalent Cu and the metal, by 0.3 to 0.5 eV for each Cu atom in our tests against measurement. So it makes the real CuCl, CuBr and CuI unstable, and halides with less Cu too stable.", "r²SCAN+U+rVV10 can choose the wrong magnetic order, or give one to a crystal that really has none."], "caution": "The crystal's structure or ground state is in some doubt; see the notes after the results.", "structure": {"cell": {"a": 6.496, "b": 10.641, "c": 13.749, "beta": 92.54}, "sites": [["K", "4a", 0, 0, 0], ["Cu", "4e", 0, 0.319, 0.25], ["Mo", "4e", 0, 0.6554, 0.25], ["Cl", "8f", 0.1322, 0.4765, 0.3516], ["Cl", "8f", 0.1687, 0.1964, 0.8618], ["Cl", "8f", 0.1797, 0.1669, 0.3407]], "relaxed_in": "r²SCAN+U+rVV10 (U = 2.7 eV on Mo)", "starting_structure": "a calculated one from the Alexandria database"}, "values": {"mean_charges_e": {"K": 0.88, "Cu": 1.03, "Mo": 1.77, "Cl": -0.61}, "charges_of_unlike_sites_e": {"Cl1": -0.59, "Cl2": -0.66, "Cl3": -0.59}, "mean_basin_volumes_Å3": {"K": 21.6, "Cu": 10.6, "Mo": 14.0, "Cl": 30.2}}, "ground_state": {"method": "r²SCAN+U+rVV10", "program": "our DFT code", "energy_above_hull_meV_per_atom": 31, "magnetic_order": "antiferromagnetic"}, "notes_on_the_results": {"notes": ["The basins leave out 4% of the cell, where the density is under 0.001 electrons per bohr³.", "The remaining notes are on the crystal's structure and ground state.", "The crystal's relaxation began in space group P-31c with 18 atoms in the primitive cell, and didn't keep that symmetry.", "The gap in r²SCAN+U+rVV10 may be too narrow, but a U on Mo or W can also open a gap in a crystal that is really a metal."]}, "run_times": {"this_property": ["Our DFT code, r²SCAN+U+rVV10 single point with Bader charges (36 atoms, 54 k-points, spin-polarised): 2.3 min on 16 vCPUs (Intel Xeon)."]}}